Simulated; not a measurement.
{"formula": "Pd9Al2Sb", "space_group": "P4/mmm", "property": "electric field gradients and quadrupole couplings", "method": {"name": "r²SCAN", "program": "our DFT code", "known_error": "In our tests on 74 crystals, 83 quadrupole couplings of various elements lay typically 10% from the measured ones, and within 25% four times in five, though small ones can be far off."}, "notes": ["The gradients are for atoms at rest. Vzz is the tensor's principal value of largest size. A coupling is the size of eQVzz/h, for the isotope's tabulated quadrupole moment Q (Stone, IAEA, INDC(NDS)-0833, 2021). A site's number counts its element's sites in the structure's order.", "Spin–orbit coupling is left out, which can move the gradients at and beside Sb. In our tests it moved some heavy elements' by next to nothing, and Bi's in Bi₂Se₃ by over half."], "caution": "Some of these results are doubtful; see the notes after them.", "values": {"sites": {"Pd1": {"Vzz_1e21_V_per_m2": -9.24, "asymmetry": 0.0, "isotope": "105Pd", "quadrupole_coupling_size_MHz": 148, "highest_NQR_line_MHz": 44.3}, "Pd2": {"Vzz_1e21_V_per_m2": -4.97, "asymmetry": 0.06, "isotope": "105Pd", "quadrupole_coupling_size_MHz": 79.3, "highest_NQR_line_MHz": 23.8}, "Pd3": {"Vzz_1e21_V_per_m2": -5.28, "asymmetry": 0.0, "isotope": "105Pd", "quadrupole_coupling_size_MHz": 84.2, "highest_NQR_line_MHz": 25.3}, "Pd4": {"Vzz_1e21_V_per_m2": -7.52, "asymmetry": 0.06, "isotope": "105Pd", "quadrupole_coupling_size_MHz": 120, "highest_NQR_line_MHz": 36.0}, "Al": {"Vzz_1e21_V_per_m2": -0.04}, "Sb": {"Vzz_1e21_V_per_m2": 4.18, "asymmetry": 0.0, "Vzz_axis": "along c", "isotope": "121Sb", "quadrupole_coupling_size_MHz": 54.9, "highest_NQR_line_MHz": 16.5}}}, "structure": {"cell": {"a": 3.927, "c": 11.73}, "sites": [["Pd", "1a", 0, 0, 0], ["Pd", "2e", 0, 0.5, 0.5], ["Pd", "2g", 0, 0, 0.3368], ["Pd", "4i", 0, 0.5, 0.1754], ["Al", "2h", 0.5, 0.5, 0.341], ["Sb", "1c", 0.5, 0.5, 0]], "relaxed_in": "r²SCAN", "starting_structure": "a calculated one from the Alexandria database"}, "ground_state": {"method": "r²SCAN", "program": "our DFT code", "energy_above_hull_meV_per_atom": 37, "magnetic_order": "none"}, "notes_on_the_results": {"notes": ["By Löwdin's projections, Sb's p orbital along the axis of Vzz holds 1.00 electrons, and the two across it 1.04 each on average. These counts move charge from anions to cations, so they compare only between sites with like neighbours, and to about 0.03 electron. In our tests an imbalance of under 0.2 electron followed the gradient poorly.", "The gradient at Pd1, Pd2, Pd3 and Pd4 is what is left of large parts that cancel. In our repeats of gradients over 0.3 × 10²¹ V/m² that passed our other checks, our DFT code's and VASP's sizes differed by over a quarter at 3 of 36 sites of Pd and 12 of 55 of Pt.", "At Pd1, Pd2, Pd3, Pd4 and Al, a coarser mesh of k-points may change the gradient by up to a quarter, or by 0.04 × 10²¹ V/m² where it is small.", "At Al the asymmetry comes out as 0.00, and 27Al's coupling and highest NQR line as 0.135 and 0.04 MHz. Only Vzz is given as a value, and it shows only that the gradient is near zero, since in a metal so small a one may be mostly the k-mesh's noise."]}, "run_times": {"this_property": ["Our DFT code, r²SCAN single point with electric field gradients (12 atoms, 1,014 k-points): 12 s on 16 vCPUs (AMD EPYC).", "Our DFT code, r²SCAN single point with electric field gradients (12 atoms, 486 k-points): 25 s on 4 vCPUs (AMD EPYC).", "Our DFT code, r²SCAN single point (12 atoms, 486 k-points): 38 s on 4 vCPUs (AMD EPYC).", "Together these used 7.4 vCPU-minutes."]}}